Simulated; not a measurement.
{"formula": "RbLi3U4S12", "space_group": "Im-3", "property": "magnetic ground state among collinear orders", "method": {"name": "r²SCAN", "program": "dft", "known_error": "On compounds of Ce, Yb and the actinides in our tests, it told rightly whether a magnet has a net moment or is an antiferromagnet in 29 of 41, and gave moments to 30 of 43 that have no magnetic order. Its competing phases and elements may have used any of our builds. Put on one zero, their energies agreed within 0.13 meV per atom in nine of ten, but about one magnetic run in fifty ended in another state."}, "notes": ["The moments are spins alone, and a site's is that within a sphere whose radius is about 0.4 of its atom's shortest bond.", "The values with spin–orbit coupling rest on a further run, with no atom moved and the spins started along c. All the others leave it out. A small change in an actinide's spin doesn't show that the coupling matters little.", "A partly filled 5f shell has several states in r²SCAN, and a calculation can end in one that is up to 0.1 eV per atom above the lowest, with another gap and another ranking of the magnetic orders.", "The moments on uranium are the spins alone, without the orbital moment, which opposes the spin and is usually as large or larger. The real moments on uranium, and their order, may be quite different, or they may vanish.", "r²SCAN puts the filled 5f levels of uranium too high and the empty ones too low, so the real gap may be much wider than r²SCAN's.", "With spin–orbit coupling a gap in r²SCAN is usually too narrow, so it needn't be nearer the real one than the gap without."], "caution": "Some of these results are doubtful; see the notes after them.", "values": {"magnetic_order": "antiferromagnetic", "kind_of_order_is_decided_in_this_method": true, "net_moment_μB_per_formula_unit": 0.0, "site_moments_μB": {"U": [1.23, -1.23]}, "with_spin_orbit": {"sizes_of_spin_moments_μB": {"U": 1.12}}, "without_it_on_the_same_k_points": {"sizes_of_spin_moments_μB": {"U": 1.24}}, "list_of_orders": [{"order": "the ground state's order (spins opposed in all of the U–U pairs at 4.93 Å)", "energy_meV_per_magnetic_atom": -18.4}, {"order": "spins opposed in 2/3 of the U–U pairs at 4.93 Å", "energy_meV_per_magnetic_atom": -12.5}, {"order": "spins opposed in half of the U–U pairs at 4.93 Å", "energy_meV_per_magnetic_atom": -9.4}, {"order": "spins opposed in 1/3 of the U–U pairs at 4.93 Å", "energy_meV_per_magnetic_atom": -6.3}, {"order": "parallel spins", "energy_meV_per_magnetic_atom": 0}]}, "structure": {"cell": {"a": 9.862}, "sites": [["Rb", "2a", 0, 0, 0], ["Li", "6b", 0, 0.5, 0.5], ["U", "8c", 0.25, 0.25, 0.25], ["S", "24g", 0, 0.1824, 0.3078]], "relaxed_in": "r²SCAN", "starting_structure": "a calculated one from the Alexandria database"}, "ground_state": {"method": "r²SCAN", "program": "dft", "energy_above_hull_meV_per_atom": 78}, "notes_on_the_results": {"notes": ["By their coarse meshes of k-points, the list's energies can be several meV off.", "Spins are opposed in all of the U–U pairs at 4.93 Å and in none at 6.97 Å. The spins form alternating (111) layers, 2.8 Å apart. The pairs that S bridges at over 140° are U–S–U at 4.93 Å (141°), all opposed.", "This is the lowest state found from ten collinear starts. The list's distances and energies, per U, are from rougher runs with fewer k-points, on the structure relaxed from parallel spins. With the full k-points, and relaxed only where that promised a gain, this state lies 18.4 meV per U below parallel spins. Relaxing this order promised next to no gain, so its structure is the one to which the parallel start relaxed. The list leaves out the state without moments, which lies at +689.", "The ground state's band edges weren't searched for again with spin–orbit coupling, so its gap with that may be too wide."]}}